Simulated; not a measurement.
{"step": "NbBr* + H* → Nb* + HBr*", "face": "NbSi₂(10-12)", "about": "Part of a network of reactions for the thermal atomic layer deposition of NbSi2 on itself. The slab was cut from the crystal at rev-vdW-DF2's lattice (a = 4.810, c = 6.607 Å), and is 7.6 Å thick, with its lowest 52% of atoms held and Si outermost. In rev-vdW-DF2 it had the lowest surface energy, by only 1 to 3%, of 24 endings of 6 low-index faces that aren't polar, each in its smallest cell, at chemical potentials midway between those of the film's equilibria with its two neighbouring solids. In rev-vdW-DF2's tests of this slab with Cl, CO and an adatom, a finer k-mesh than the energies' moved an energy of adsorption by up to 0.006 eV (0.5%), a wider cell (where the site was the same) by 0.01 eV (1.0%), and more held layers by 0.03 eV (2.5%), where the percentages are of those energies' mean size.", "method": "Plane-wave PAW DFT in our DFT code. rev-vdW-DF2 made the structures and vibrations, from starts that learned potentials proposed, and r²SCAN+rVV10, optB88-vdW and RPBE are single points on those structures. optB88-vdW is close kin to rev-vdW-DF2, so their agreement shows little, and RPBE has no dispersion, so it binds large fragments too weakly. A star marks what is adsorbed. Each fragment is alone in its cell on a clean face, where a film that grows is crowded and rough. Energies are electronic, with no zero-point energy unless they say so. The slab is Nb27Si60, with its lowest 45 atoms held, in a cell of 1.53 nm² by 25 Å, with a dipole correction. Its k-mesh is 2×2 shifted for structures and 3×3 shifted for energies, which are extrapolated from a Gaussian smearing of 0.2 eV. Each energy had a search for lower electronic states. rev-vdW-DF2's also tested for a magnet, and the other methods have spin only where it found one. Wavenumbers are with the slab held still, so by the reduced mass the stretch of a bond to one of its atoms is too low, by up to about half where that atom is much the lighter. Reactants and products are each at their lowest found, and apart, from runs that aren't among those timed here. Atoms count as bonded within 1.22 times the sum of their covalent radii plus 0.1 Å, and hollows of different stacking aren't told apart.", "search": "The learned potential PET-MAD began 18 scans and 40 guesses with the bonds half made, and refined the lowest, which it also tried at 24 other places. Another learned potential climbed from 32 copies of the lowest tops. DFT tried 2 of the lowest paths, and a lower one may exist. Moves between sites and conformers are taken to be faster than the step. One calculator jumped between all these structures, which is the likely cause of any warning on its trajectory's energy.", "known_errors": ["Against 15 barriers of small molecules on Ru, Rh, Ir and NiAl, derived from measurements (three are those of functionals that match molecular beams, one of them RPBE), the mean absolute error was 0.41 eV (46% of the mean size) in rev-vdW-DF2, 0.50 (55%) in r²SCAN+rVV10, 0.35 (39%) in optB88-vdW and 0.16 (18%) in RPBE. On average rev-vdW-DF2 put the 7 from the gas 0.56 eV (77%) too low, the 5 splittings on the surface 0.29 eV (31%) too low and the 3 recombinations 0.28 eV (22%) too high. In rev-vdW-DF2, 29 differences between them of over 0.2 eV (0.87 on average) were 58% off, and 86% had the right sign. So rev-vdW-DF2 missed our pass mark (0.2 eV and 25%, with differences under 50% off and 85% right in sign). RPBE met it. Trends between faces are barely tested. No measured case had a halogen, a precursor or a large ligand, or was on Mo or a silicide.", "In all 26 whole reactions that were checked against tabulated enthalpies (of metal halides, carbonyls and RuO₄), all four methods put the way from the gaseous precursor to the film too far uphill, by a mean 1.6 to 1.9 eV a molecule (47% to 57% of the mean size). Their spread doesn't show this error, and how it's shared among the steps is unknown.", "A random 162 steps were searched again on PET-MAD alone, about three times as hard and from another seed. In rev-vdW-DF2 its top was over 0.1 eV lower (about 14% of a typical barrier) in 24, and that much higher in 11. Only 10 of the lower ones were converged saddles that lead to the products, and those were at most 0.5 eV lower.", "As a test of the program alone, VASP made r²SCAN+rVV10 single points on the same structures for 1099 steps of smaller fragments without spin. Its barriers differed from our DFT code's by a mean 0.004 eV (0.6% of their mean size), and by at most 0.03."], "outcome": "On the lowest proposed path DFT couldn't converge this step's saddle, so the barrier is only an estimate, which may be too high or too low. The top is no stationary point: DFT relaxed it with its reacting coordinates held where PET-MAD's path was highest, and with springs on any other bond within the adsorbate that was about to part. ", "reaction_energy_eV": {"rev-vdW-DF2": 2.51, "r²SCAN+rVV10": 2.49, "optB88-vdW": 2.5, "RPBE": 2.47, "range": "0.04 eV, 2% of their mean size (0.02 eV without RPBE)", "signs": "agree"}, "in_rev-vdW-DF2": {"apart": {"NbBr*": "Nb to 2 Nb and 5 Si", "H*": "H to 1 Nb and 1 Si", "Nb*": "Nb to 3 Nb and 6 Si", "HBr*": "no bond to the slab"}, "at_the_top": {"bonds_to_the_slab_Å": {"Nb1–Si(s)": [2.47, 2.53, 2.62, 2.65, 2.75], "Nb1–Nb(s)": [3.07, 3.16]}, "own_bonds_Å": {"Br2–H3": 1.46}, "bader_charge_e": 0.57, "bader_charges_e": {"Nb1": 0.66, "Br2": -0.2, "H3": 0.11}, "work_function_eV": {"clean": 4.98, "with_it": 4.74}, "d_band_centre_of_the_bonded_atoms_when_clean_eV": 0.64, "largest_move_of_a_slab_atom_Å": 0.27, "wavenumbers_cm-1": "9i 13 36 99 119 179 212 262 2204", "structure_Å": "Nb1 0.00 0.00 0.81; Br2 2.25 -3.84 2.89; H3 2.30 -4.29 1.51; Si(s) -0.17 0.15 -1.65; Nb(s) -2.56 -0.76 -0.69; Nb(s) 0.60 2.70 -0.72; Si(s) 1.67 -1.37 -0.67; Si(s) -0.78 -2.51 0.00; Si(s) 2.35 0.95 0.03; Si(s) -1.79 1.67 0.14"}}, "notes": ["In RPBE the top lies below the reactants or the products, so the barrier is only the rise to the higher of those."], "notes_on_the_results": {"doubts": ["Nb* moves an atom of the slab by 0.81 Å, so it doesn't simply lie on the face as that was cut."]}, "run_times": ["a search for a fragment's poses with the learned potential PET-MAD (89 atoms): 218 s on 16 vCPUs (Intel Xeon).", "a search for a step's saddles with the learned potential PET-MAD (90 atoms): 1,638 s on 16 vCPUs (AMD EPYC).", "rev-vdW-DF2 search for a saddle and its ends in our DFT code, with the learned potential PET-MAD choosing the steps, 2 runs (90 atoms): 135 to 1,300 s each on 16 vCPUs (AMD EPYC, Intel Xeon).", "rev-vdW-DF2 relaxation of a slab in our DFT code (87 atoms): 33 s on 16 vCPUs (AMD EPYC).", "rev-vdW-DF2 single point on a slab in our DFT code, with a search for lower electronic states, 3 runs (87 to 90 atoms): 16 to 227 s each on 16 vCPUs (AMD EPYC).", "r²SCAN+rVV10 single point on a slab in our DFT code, with a search for lower electronic states, 2 runs (87 to 90 atoms): 89 to 114 s each on 16 vCPUs (AMD EPYC).", "optB88-vdW single point on a slab in our DFT code, with a search for lower electronic states, 2 runs (87 to 90 atoms): 35 to 48 s each on 16 vCPUs (AMD EPYC).", "RPBE single point on a slab in our DFT code, with a search for lower electronic states, 2 runs (87 to 90 atoms): 24 to 32 s each on 16 vCPUs (AMD EPYC).", "searches for saddles and their ends with a learned potential, and not DFT (90 atoms): 34 s on one shared H100.", "rev-vdW-DF2 force constants of an adsorbate by finite differences in our DFT code (90 atoms): 185 s on 16 vCPUs (AMD EPYC)."]}